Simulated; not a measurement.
{"what": "The least recoil energy that knocks Si off a surface, as in sputtering and in the ion step of plasma atomic layer etching", "surface": "α-cristobalite SiO₂(101) with 4.9 F per nm², then modified (O replaced by 2 F: 6 in the cell, or 3.7 per nm²)", "kick": "It's given to the Si atom, and not to the ligands that hang on it, along the outward normal.", "series": "Other records change the material, its ending, the modifier, its coverage, the kicked atoms or the angle.", "method": "Born–Oppenheimer molecular dynamics in plane-wave PAW DFT, with r²SCAN in VASP, a cutoff of 400 eV and no dipole correction. It has Γ alone, Gaussian smearing of 0.08 eV, whose free energy it follows, and the PAW files F, H, O and Si.", "search": "The kicked atoms are given one common velocity, and the rest start still, at 0 K. Velocity Verlet moves them on VASP's forces, with no thermostat and a time step that keeps each move under about 0.1 Å. As bonds stretch, the electrons are solved again from spin-polarised starts, and a lower state is taken. A trial near the threshold then goes back to about where that state became the lower. The energy that it still gains is added to the outward motion of the kicked atoms and their ligands. A trial ends once the leading atom has turned back, or has come clear, with whatever it carries, by 2.5 Å more than the covalent radii's sum and at least 4 Å, or by 0.8 Å less once it's over the whole slab and pulled by under 0.2 eV/Å. One that does neither in 1.6 ps or 700 steps, or that nears the slab's next image, counts as not leaving. One that is clear counts as leaving if it has energy to spare. That is its kinetic energy along the normal, less the binding that remains and the numerical drift of the total energy, of which a hot molecule, or one with atoms that weren't kicked, is charged only its rise's share. The binding comes from the slab and the fragment calculated apart, each neutral and as it stands. Kicks are tried until one that takes it off and one that doesn't lie within 6%. That assumes that a stronger kick never does less, which can fail where the atom runs into others or can take them with it. Where that seemed likely, a weaker kick was tried too.", "limits": "This is one site and one direction, and counts only the first flight. What leaves is taken to be neutral, and the electrons stay in their lowest state that was found. Their total spin is free to change, which a real flight may be too quick for, and would then cost more. There are no vibrations, which would spread the threshold, and no spin–orbit coupling, which would lower it for a heavy open-shell atom. It isn't the ion energy at which sputtering begins, since an ion passes on only part of its energy, and that has to be turned outwards.", "check_against_measurements": "Three thresholds in r²SCAN were checked against electron-beam damage. A threshold's largest part is the energy to free an atom, which was checked by 24 elements' cohesive energies, without zero-point or spin–orbit terms. In r²SCAN those are a mean of 0.36 eV (6%) off, and the differences between elements 0.51 eV (25%), of which 94% have the right sign. The three thresholds meet the marks that were set beforehand, and those differences miss theirs, of 20%. Neither check has a surface of this sort, so it's unchecked.", "slab": "F₂₀H₈O₅₀Si₃₂, over 163 Å². The slab was cut from the bulk crystal, with two sheets of tetrahedra. Its lowest layers are held at the bulk's places, and their cut bonds are capped with H. Its top was annealed with the learned potential PET-MAD-S 1.6, and r²SCAN+rVV10 then chose among several forms. The modified layer is the lowest, in r²SCAN+rVV10 in our DFT code, of those that learned potentials proposed after 12,755 trial structures. A plasma leaves a layer that is less ordered, and often thicker. Its lattice is r²SCAN+rVV10's, from our DFT code. Its free atoms were relaxed in r²SCAN in VASP, to a largest force of 0.04 eV/Å.", "threshold_in_r²SCAN": {"eV": 9.93, "between_eV": [9.778, 10.09], "found": "as the middle of those two kicks, to within 1.6%", "the_Si_leaves_just_above_it_as": "SiF₃"}, "the_kicked_atoms": {"about": "In r²SCAN, before the kick. Bonds are judged by distance, up to 1.25 times the covalent radii's sum, but none is counted between a compound's cations, and only one for an H on a non-metal. Bader's charges scatter by about 0.1 e between like atoms.", "kicked_mass_Da": 28.1, "depth_of_the_Si_under_the_highest_atom_Å": 1.02, "bonds_to_the_rest_Å": {"Si–F": [1.57, 1.57, 1.57], "Si–O": [1.6]}, "in_the_way": "Going straight, a kicked Si would pass 1.19 Å from F 106. They're 1.57 Å apart at rest, and their covalent radii sum to 1.68. That atom is carried off too.", "Bader_charges_e": {"the_kicked_Si": 3.27, "mean_of_the_atoms_that_hold_it": {"F": -0.82, "O": -1.61}}, "the_slab's_gap_on_these_k_points_eV": 7.14}, "frozen_removal_energy": {"about": "The energy to take the kicked atoms far away with every atom frozen, theirs and the slab's, as single points on the r²SCAN structure. The slab and the free atoms are each neutral, and each the lowest that a few starting spins led to. The other methods start from r²SCAN's electronic states, and only rVV10 has long-range dispersion. Nothing relaxes, so it's more than a desorption energy.", "eV": {"r²SCAN": 23.74, "r²SCAN+rVV10": 23.85, "PBEsol": 24.0, "RPBE": 22.12, "HSE06": 23.39}, "the_methods": "agree that it costs energy", "spread_eV": 1.88, "spread_%_of_r²SCAN's": 7.9, "moments_in_r²SCAN_μB": {"free Si": 2, "the slab that is left": 4.0}}, "trials_in_r²SCAN": [{"kick_eV": 6.666, "outcome": "the Si turned back", "after_fs": 107, "steps_calculated": 41, "highest_rise_of_its_centre_with_any_ligands_still_near_it_Å": 0.92, "drift_of_the_total_energy_%_of_the_kick": 3.8}, {"kick_eV": 8.606, "outcome": "the Si turned back", "after_fs": 115, "steps_calculated": 49, "highest_rise_of_its_centre_with_any_ligands_still_near_it_Å": 1.1, "gained_by_changes_of_spin_state_eV": 0.01, "drift_of_the_total_energy_%_of_the_kick": 3.0}, {"kick_eV": 9.778, "outcome": "the Si turned back", "after_fs": 127, "steps_calculated": 57, "highest_rise_of_its_centre_with_any_ligands_still_near_it_Å": 1.47, "gained_by_changes_of_spin_state_eV": 0.04, "drift_of_the_total_energy_%_of_the_kick": 0.5}, {"kick_eV": 10.09, "outcome": "SiF₃ leaves", "after_fs": 102, "steps_calculated": 45, "highest_rise_of_its_centre_with_any_ligands_still_near_it_Å": 2.13, "kinetic_energy_along_the_normal_eV": 1.41, "binding_that_remains_eV": 0.25, "spare_eV": 1.16, "gained_by_changes_of_spin_state_eV": 0.04, "drift_of_the_total_energy_%_of_the_kick": 0.1}, {"kick_eV": 10.42, "outcome": "SiF₃ leaves", "after_fs": 91, "steps_calculated": 42, "highest_rise_of_its_centre_with_any_ligands_still_near_it_Å": 2.1, "kinetic_energy_along_the_normal_eV": 2.14, "binding_that_remains_eV": 0.13, "spare_eV": 1.96, "gained_by_changes_of_spin_state_eV": 0.05, "drift_of_the_total_energy_%_of_the_kick": 0.7}, {"kick_eV": 11.11, "outcome": "SiF₃ leaves", "after_fs": 85, "steps_calculated": 41, "highest_rise_of_its_centre_with_any_ligands_still_near_it_Å": 2.12, "kinetic_energy_along_the_normal_eV": 2.6, "binding_that_remains_eV": 0.04, "spare_eV": 2.55, "gained_by_changes_of_spin_state_eV": 0.06, "drift_of_the_total_energy_%_of_the_kick": 0.2}, {"kick_eV": 15.01, "outcome": "SiF₃ leaves", "after_fs": 67, "steps_calculated": 45, "highest_rise_of_its_centre_with_any_ligands_still_near_it_Å": 2.1, "kinetic_energy_along_the_normal_eV": 4.31, "binding_that_remains_eV": 0.05, "spare_eV": 4.21, "gained_by_changes_of_spin_state_eV": 0.1, "drift_of_the_total_energy_%_of_the_kick": 0.6}, {"kick_eV": 25.02, "outcome": "SiF₂ leaves", "after_fs": 83, "steps_calculated": 72, "highest_rise_of_its_centre_with_any_ligands_still_near_it_Å": 3.77, "kinetic_energy_along_the_normal_eV": 6.6, "binding_that_remains_eV": 0.04, "spare_eV": 6.55, "gained_by_changes_of_spin_state_eV": 0.14, "drift_of_the_total_energy_%_of_the_kick": 0.1}, {"kick_eV": 33.53, "outcome": "SiF₂ leaves", "after_fs": 81, "steps_calculated": 78, "highest_rise_of_its_centre_with_any_ligands_still_near_it_Å": 4.4, "kinetic_energy_along_the_normal_eV": 9.41, "binding_that_remains_eV": -0.05, "spare_eV": 9.43, "gained_by_changes_of_spin_state_eV": 0.02, "drift_of_the_total_energy_%_of_the_kick": 0.2}], "the_slowest_flight_that_left": {"about": "In r²SCAN, after the kick of 10.09 eV. The rise, the kinetic energy and the pull are along the normal, for the centre of mass of the kicked atoms with any ligands that hung on them, less any that have broken away. Their moment is that within the PAW spheres, which hold only part of it.", "columns": ["fs", "rise_Å", "kinetic_energy_eV", "the_cell's_potential_energy_eV", "pull_back_eV_per_Å", "moment_μB"], "rows": [[21.02, 0.51, 2.2, 7.32, 0.44, 0.27], [44.28, 1.02, 2.03, 7.07, 0.75, 0.22], [68.96, 1.52, 1.62, 7.56, 0.62, 0.35], [95.92, 2.02, 1.44, 7.41, 0.33, 0.27]], "hardest_pull_eV_per_Å": 3.78, "at_a_rise_of_Å": 0.12, "as_SiF₃_comes_clear": {"angle_from_the_normal_deg": 4, "kinetic_energy_of_its_sideways_motion_eV": 0.01, "kinetic_energy_of_its_rotation_and_vibration_eV": 0.77, "kinetic_energy_of_the_slab_eV": 0.38, "largest_move_of_an_atom_of_the_slab_Å": 0.16}}, "least_energy_of_a_particle_that_could_give_the_kick": {"about": "By the kinematics of one elastic head-on collision, from the r²SCAN threshold. They hold only for one direct hit from behind the atom, as by an electron that has crossed a thin foil, and aren't thresholds for a plasma's ions.", "an_ion_eV": {"He": 22.7, "Ne": 10.2, "Ar": 10.2, "Kr": 13.2, "Xe": 17.1}, "an_electron_keV": 114.0}, "tests_of_the_method": {"The frozen removal energy in r²SCAN on a shifted 2×2 mesh": {"eV": 23.74, "difference_eV": 0.0, "difference_%": 0.0}, "The frozen removal energy in r²SCAN with harder or semicore PAW files at 600 eV": {"eV": 23.74, "difference_eV": 0.01, "difference_%": 0.0}}, "structure": {"about": "In Å, with atoms counted from 0.", "cell": [[12.857, 0.0, 0.0], [-2.052, 12.692, 0.0], [0.0, 0.0, 23.0]], "symbols": ["O", "O", "O", "O", "Si", "Si", "Si", "Si", "O", "O", "O", "O", "Si", "Si", "Si", "Si", "O", "O", "O", "O", "O", "O", "O", "O", "Si", "Si", "Si", "Si", "O", "O", "O", "O", "H", "H", "H", "H", "H", "H", "H", "H", "Si", "O", "O", "O", "O", "Si", "Si", "O", "O", "Si", "Si", "F", "F", "O", "F", "Si", "O", "O", "O", "O", "Si", "Si", "O", "O", "Si", "Si", "F", "F", "O", "Si", "O", "O", "O", "O", "Si", "Si", "O", "O", "Si", "Si", "O", "F", "F", "O", "Si", "O", "O", "O", "O", "Si", "Si", "O", "O", "Si", "Si", "F", "F", "O", "F", "O", "F", "F", "F", "F", "F", "F", "F", "F", "F", "F"], "positions": [[7.535, 10.621, 3.332], [5.86, 1.102, 3.332], [11.262, 7.448, 3.332], [2.133, 4.275, 3.332], [8.264, 12.061, 3.355], [6.589, 2.542, 3.355], [-0.866, 8.888, 3.355], [2.862, 5.715, 3.355], [9.266, 0.518, 3.774], [5.539, 3.691, 3.774], [10.942, 10.037, 3.774], [1.812, 6.864, 3.774], [3.929, 9.813, 3.843], [2.254, 0.294, 3.843], [7.656, 6.64, 3.843], [11.383, 3.467, 3.843], [5.402, 9.162, 3.898], [1.675, 12.335, 3.898], [9.129, 5.989, 3.898], [0.0, 2.816, 3.898], [4.058, 11.358, 4.29], [2.383, 1.84, 4.29], [7.785, 8.186, 4.29], [11.512, 5.013, 4.29], [6.907, 9.536, 4.345], [5.232, 0.017, 4.345], [10.634, 6.363, 4.345], [1.505, 3.19, 4.345], [9.48, 12.096, 4.414], [7.806, 2.577, 4.414], [0.351, 8.923, 4.414], [4.078, 5.75, 4.414], [8.755, 12.333, 2.0], [7.08, 2.814, 2.0], [-0.375, 9.16, 2.0], [3.353, 5.987, 2.0], [3.405, 9.703, 2.474], [1.73, 0.184, 2.474], [7.132, 6.53, 2.474], [10.859, 3.357, 2.474], [9.105, 1.718, 4.85], [2.956, 9.018, 4.865], [6.927, 10.14, 5.841], [8.92, 1.133, 6.343], [5.814, 8.558, 7.647], [6.329, 10.039, 7.325], [9.425, 1.349, 7.863], [10.855, 0.633, 8.092], [2.06, 9.185, 8.335], [5.069, 7.385, 8.451], [4.816, 13.265, 9.5], [4.968, 7.786, 9.97], [4.722, 11.845, 10.174], [7.416, 10.564, 8.374], [5.078, 11.018, 7.403], [7.43, -7.798, 4.846], [1.278, -0.503, 4.864], [5.235, 0.591, 5.858], [7.257, -8.366, 6.346], [3.914, -1.024, 7.506], [4.585, 0.431, 7.323], [7.853, -8.208, 7.832], [9.321, -8.854, 7.96], [0.443, -0.238, 8.162], [3.263, -2.149, 8.46], [2.205, 3.838, 10.048], [3.315, -1.63, 9.948], [2.965, 2.5, 10.355], [5.69, 0.751, 8.435], [-0.027, -1.457, 4.85], [-6.175, 5.849, 4.865], [-2.176, 7.0, 5.838], [-0.231, -2.05, 6.337], [-3.545, 5.415, 7.405], [-2.906, 6.881, 7.262], [0.288, -1.815, 7.849], [1.741, -2.477, 8.045], [-6.957, 6.019, 8.3], [-4.077, 4.236, 8.355], [-4.314, 10.283, 9.477], [-0.781, -2.484, 8.858], [-3.998, 4.744, 9.848], [-4.642, 8.923, 10.19], [-1.932, 7.245, 8.482], [3.701, -4.624, 4.845], [-2.452, 2.675, 4.862], [1.529, 3.779, 5.861], [3.507, -5.187, 6.345], [-0.002, 2.22, 7.332], [0.748, 3.647, 7.265], [4.14, -5.024, 7.814], [5.654, -5.554, 7.839], [-3.182, 2.919, 8.177], [-0.469, 1.066, 8.352], [-1.475, 7.097, 10.012], [-0.287, 1.609, 9.824], [-0.868, 5.673, 10.255], [1.715, 3.86, 8.523], [4.65, 14.354, 10.624], [6.271, 13.425, 8.851], [-0.371, 4.77, 7.295], [-4.097, 7.933, 7.288], [3.425, 1.502, 7.448], [6.898, -9.023, 8.783], [1.222, 6.752, 8.77], [3.143, 5.073, 10.318], [1.014, 3.934, 11.063], [-4.36, 11.435, 10.548], [-0.431, 8.222, 10.348], [-2.677, 7.266, 11.004]], "held_atoms": [0, 1, 2, 3, 4, 5, 6, 7, 8, 9, 10, 11, 12, 13, 14, 15, 16, 17, 18, 19, 20, 21, 22, 23, 24, 25, 26, 27, 28, 29, 30, 31, 32, 33, 34, 35, 36, 37, 38, 39], "kicked_atoms": [65], "direction_of_the_kick": [0, 0, 1], "moves_of_over_0.2_Å_by_the_end_of_the_trial_at_10.09_eV": {"Si 65": [0.31, -0.05, 2.65], "F 67": [-0.4, -0.06, 1.78], "F 105": [-0.42, 0.07, 1.85], "F 106": [-0.06, -0.07, 2.0]}}, "run_times": ["r²SCAN relaxation in VASP (110 atoms): 705 s on 32 vCPUs (AMD EPYC).", "single point in VASP (r²SCAN), 12 runs (106 to 110 atoms): 58 to 2,233 s each on 32 vCPUs (AMD EPYC, Intel Xeon).", "single points of a free atom or molecule in VASP, in several spin states (r²SCAN), 8 runs (1 to 4 atoms): 32 to 129 s each on 16 vCPUs (AMD EPYC, Intel Xeon).", "a leg of a r²SCAN trajectory in VASP, 24 runs (110 atoms): 739 to 6,791 s each on 32 vCPUs (AMD EPYC, Intel Xeon).", "single points in VASP (r²SCAN, r²SCAN+rVV10, PBEsol, RPBE), 2 runs (109 to 110 atoms): 125 to 1,493 s each on 32 vCPUs (AMD EPYC, Intel Xeon).", "single points of a free atom or molecule in VASP, in several spin states (r²SCAN, r²SCAN+rVV10, PBEsol, RPBE) (1 atoms): 51 s on 16 vCPUs (AMD EPYC).", "r²SCAN single point in VASP, with Bader's charges by critic2 (110 atoms): 144 s on 32 vCPUs (Intel Xeon).", "single points in VASP (r²SCAN, HSE06), 2 runs (109 to 110 atoms): 477 to 2,746 s each on 32 vCPUs (Intel Xeon).", "single points of a free atom or molecule in VASP, in several spin states (r²SCAN, HSE06) (1 atoms): 46 s on 16 vCPUs (AMD EPYC)."]}